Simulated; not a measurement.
{"formula": "La8AgZn2", "space_group": "C2/m", "property": "electric field gradients and quadrupole couplings", "method": {"name": "r²SCAN", "program": "dft", "known_error": "In our tests on 74 crystals, 83 quadrupole couplings of various elements lay typically 10% from the measured ones, and within 25% four times in five, though small ones can be far off."}, "notes": ["The gradients are for atoms at rest. Vzz is the tensor's principal value of largest size. A coupling is the size of eQVzz/h, for the isotope's tabulated quadrupole moment Q (Stone, IAEA, INDC(NDS)-0833, 2021). A site's number counts its element's sites in the structure's order."], "caution": "Some of these results are doubtful; see the notes after them.", "values": {"sites": {"La1": {"Vzz_1e21_V_per_m2": -5.79, "asymmetry": 0.77, "Vzz_axis": "at 19° to its shortest bond (to Ag)", "isotope": "139La", "quadrupole_coupling_size_MHz": 28.8, "highest_NQR_line_MHz": 5.78}, "La2": {"Vzz_1e21_V_per_m2": 7.93, "asymmetry": 0.34, "Vzz_axis": "at 52° to its shortest bond (to Zn)", "isotope": "139La", "quadrupole_coupling_size_MHz": 39.5, "highest_NQR_line_MHz": 8.36}, "La3": {"Vzz_1e21_V_per_m2": -3.86, "asymmetry": 0.04, "Vzz_axis": "at 54° to its shortest bond (to Zn)", "isotope": "139La", "quadrupole_coupling_size_MHz": 19.2, "highest_NQR_line_MHz": 4.12}, "La4": {"Vzz_1e21_V_per_m2": -5.18, "asymmetry": 0.76, "Vzz_axis": "at 22° to its shortest bond (to Zn)", "isotope": "139La", "quadrupole_coupling_size_MHz": 25.8, "highest_NQR_line_MHz": 5.19}, "Ag": {"Vzz_1e21_V_per_m2": -2.34, "asymmetry": 0.33}, "Zn": {"Vzz_1e21_V_per_m2": -2.91, "asymmetry": 0.26, "isotope": "67Zn", "quadrupole_coupling_size_MHz": 8.6, "highest_NQR_line_MHz": 2.54}}}, "structure": {"cell": {"a": 18.869, "b": 5.348, "c": 7.016, "beta": 102}, "sites": [["La", "4i", 0.0897, 0, 0.4521], ["La", "4i", 0.1645, 0, 0.9555], ["La", "4i", 0.3016, 0, 0.6891], ["La", "4i", 0.4708, 0, 0.2313], ["Ag", "2a", 0, 0, 0], ["Zn", "4i", 0.3071, 0, 0.2616]], "relaxed_in": "r²SCAN", "starting_structure": "a calculated one from the Alexandria database"}, "ground_state": {"method": "r²SCAN", "program": "dft", "energy_above_hull_meV_per_atom": 19, "magnetic_order": "none"}, "notes_on_the_results": {"notes": ["At Ag and Zn, a coarser mesh of k-points may change the gradient by up to a quarter, or by 0.04 × 10²¹ V/m² where it is small."]}, "run_times": {"this_property": ["r²SCAN single point with electric field gradients, 2 runs (11 atoms): 15 s (280 k-points) and 31 s (576 k-points) on 16 vCPUs (AMD EPYC)."]}}